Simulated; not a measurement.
{"formula": "AgZn2AlS4", "space_group": "I-42m", "property": "electronic permittivity and Born charges", "method": {"name": "HSE06 perturbation theory, with the ions held, on the structure from r²SCAN", "program": "dft", "known_error": "In our tests of HSE06 on 19 crystals without moments, the electronic permittivity was typically 2% from the measured one, and at worst 35% too low."}, "notes": ["Those differ slightly, which adds to the error of any difference between the runs, and can by itself fail a check.", "The indices and the reflectance, at normal incidence, hold well below the gap and above the vibrations, and the polarisability is by Clausius and Mossotti's relation. A single permittivity is a mean over directions, and the single index and the reflectance follow from the mean electronic permittivity. The principal indices are listed lowest first, and the birefringence is their spread.", "Tensors have x along a and y in the plane of a and b, and a Born tensor is that of the atom at its site's listed position, with a row for each direction of the field.", "The structure's stability wasn't tested in HSE06.", "The remaining notes are on the crystal's structure and ground state.", "r²SCAN puts Cu's and Ag's filled d levels too high, so such a compound's gap is typically 0.6 to 1.1 eV too narrow, and can close."], "caution": "Some of these results are doubtful; see the notes after them.", "structure": {"cell": {"a": 5.538, "c": 10.63}, "sites": [["Ag", "2a", 0, 0, 0], ["Zn", "4d", 0, 0.5, 0.25], ["Al", "2b", 0, 0, 0.5], ["S", "8i", 0.2292, 0.2292, 0.3711]], "relaxed_in": "r²SCAN", "starting_structure": "a calculated one from the Alexandria database"}, "values": {"electronic_permittivity": 5.12, "refractive_index": 2.26, "principal_refractive_indices": [2.244, 2.273, 2.273], "birefringence": 0.029, "reflectance_below_the_gap": 0.15, "electronic_polarisability_Å3_per_formula_unit": 22.5, "electronic_permittivity_tensor": [[5.17, 0, 0], [0, 5.17, 0], [0, 0, 5.04]], "born_charges_e": [{"site": "Ag", "mean": 0.93, "tensor": [[0.98, 0, 0], [0, 0.98, 0], [0, 0, 0.83]]}, {"site": "Zn", "mean": 2.09, "tensor": [[2.15, 0, 0], [0, 2.15, 0], [0, 0, 1.98]]}, {"site": "Al", "mean": 2.6, "tensor": [[2.49, 0, 0], [0, 2.49, 0], [0, 0, 2.83]]}, {"site": "S", "mean": -1.93, "tensor": [[-1.94, 0.08, 0.33], [0.08, -1.94, 0.33], [0.3, 0.3, -1.91]]}]}, "ground_state": {"method": "r²SCAN", "program": "dft", "energy_above_hull_meV_per_atom": 13, "magnetic_order": "none"}, "notes_on_the_results": {"notes": ["The field's k-mesh was a little too coarse. So HSE06's response is corrected by two thirds of the change that r²SCAN shows from that mesh to a converged one, since HSE06's electronic permittivity changed by about that share in our tests. Uncorrected, the mean electronic permittivity is 5.00."]}, "run_times": {"this_property": ["HSE06 single point (8 atoms, 32 k-points): 10 s on 16 vCPUs (AMD EPYC).", "HSE06 DFPT permittivity and Born charges with their ground state (8 atoms, 32 k-points): 5.6 min on 16 vCPUs (AMD EPYC).", "r²SCAN DFPT permittivity and Born charges with their ground state (8 atoms, 32 k-points): 42 s on 4 vCPUs (AMD EPYC).", "r²SCAN DFPT permittivity and Born charges with their ground state (8 atoms, 5×5×5 k-mesh, further k-points of its own for the field's response): 10 s on 16 vCPUs (AMD EPYC).", "Together these used 98 vCPU-minutes."]}}